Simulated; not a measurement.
{"formula": "InGa3O6", "space_group": "Cm", "property": "refractive index and optical absorption", "method": {"name": "r²SCAN by independent particles, moved to HSE06's gap, without excitons, local fields, phonons or spin–orbit coupling", "program": "dft", "known_error": "In our tests on 54 crystals with direct gaps over 1.2 eV, it missed the refractive index measured below the gap by 3% on average, while Abbe numbers were about a quarter too high, and absorption near the edge was often only half the measured."}, "notes": ["The onsets share the error of HSE06's gap. In our tests on 31 oxides and halides of Zn, Cd, Ga, In, Ge, Sn or Sb, HSE06's gap was nearly always narrower than the measured one, by 0.55 eV on average.", "The remaining notes are on the crystal's structure and ground state.", "The gap of an oxide of Zn, Cd, In or tetravalent Sn in r²SCAN is often half the real one."], "caution": "The crystal's structure or ground state is in some doubt; see the notes after the results.", "values": {"refractive_index_at_long_wavelengths": 1.89, "electronic_permittivity": 3.56, "refractive_index_at_589_nm": 1.92, "refractive_index_at_589_nm_by_polarisation": {"at 20° from c": 1.9, "along b": 1.93, "at 39° from a": 1.95}, "birefringence_at_long_wavelengths": 0.053, "birefringence_at_589_nm": 0.049, "abbe_number": 32, "onset_of_direct_absorption_at_1_per_μm_eV": 3.74, "onset_above_band_gap_eV": 0.39, "onset_of_direct_absorption_at_10_per_μm_eV": 4.77, "direct_absorption_at_589_nm_per_μm": 0, "efficiency_of_an_ideal_solar_cell_0.5_μm_thick_by_direct_absorption_percent": 0.5}, "structure": {"cell": {"a": 11.506, "b": 3.174, "c": 6.762, "beta": 109.03}, "sites": [["In", "2a", 0, 0, 0], ["Ga", "2a", 0.2506, 0, 0.6559], ["Ga", "2a", 0.4943, 0, 0.5225], ["Ga", "2a", 0.7876, 0, 0.245], ["O", "2a", 0.3601, 0, 0.9165], ["O", "2a", 0.3064, 0, 0.4131], ["O", "2a", 0.6668, 0, 0.5822], ["O", "2a", 0.6328, 0, 0.0739], ["O", "2a", 0.9572, 0, 0.291], ["O", "2a", 0.9923, 0, 0.6825]], "relaxed_in": "r²SCAN", "starting_structure": "a calculated one from the Alexandria database"}, "ground_state": {"method": "r²SCAN", "program": "dft", "energy_above_hull_meV_per_atom": 96, "magnetic_order": "none"}, "notes_on_the_results": {"notes": ["Every transition is moved up by 1.10 eV, which makes the least direct gap 3.61 eV, as in HSE06. The band gap in HSE06 is 3.35 eV, and without phonons nothing is absorbed between the two.", "The transition across r²SCAN's least direct gap, at Γ, is weak: its Kane energy 2|p|²/m is 0.78 eV, as a mean over polarisations. The first transition at that point whose mean Kane energy is 1 eV or more lies 0.13 eV higher.", "Some polarisation reaches 1 per μm at 3.66 eV, and at 4.13 eV all of them do, a spread of 0.47 eV.", "The remaining notes are on the crystal's structure and ground state.", "The crystal's relaxation moved far from the starting structure."]}, "run_times": {"this_property": ["HSE06 single point with band energies (10 atoms, 96 k-points, bands at 3 k-points): 16 min on 16 vCPUs (AMD EPYC).", "r²SCAN single point with independent-particle optics, 2 runs (10 atoms, 144 k-points): 24 s (1 k-point for the optics, 16 empty bands) and 8.3 min (28 empty bands) on 4 vCPUs (Intel Xeon).", "Together these used 4.9 vCPU-hours."]}}